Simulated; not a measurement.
{"formula": "Na4CePu3S8", "space_group": "R-3m", "property": "Bader charges", "method": {"name": "r²SCAN, with Bader's analysis of the density", "program": "our DFT code", "known_error": "In our tests on over 100 crystals, our DFT code's and VASP's mean charges of an element differed by 0.01 e in the median, and by about 0.3 e at most, in perchlorates, where our DFT code's match a calculation with all the electrons."}, "notes": ["A Bader charge is not an oxidation state: in a salt it's usually smaller, and in an alloy it also counts how the atoms share the space.", "Our own script averages the atoms' charges, and gives any maximum of the density on a bond between two like atoms of a non-metal or metalloid to those atoms.", "The values leave out spin–orbit coupling.", "The remaining notes are on the crystal's structure and ground state.", "r²SCAN leaves the 4f electron of trivalent Ce at the Fermi level, which can make an insulator a metal. A partly filled 4f shell has several states in r²SCAN, and a calculation can end in one that is up to 0.1 eV per atom above the lowest.", "A partly filled 5f shell has several states in r²SCAN, and a calculation can end in one that is up to 0.1 eV per atom above the lowest, with another gap and another ranking of the magnetic orders.", "r²SCAN puts the filled 5f levels of plutonium too high and the empty ones too low, so the real gap may be much wider than r²SCAN's.", "r²SCAN can choose the wrong magnetic order, or give one to a crystal that really has none."], "caution": "The crystal's structure or ground state is in some doubt; see the notes after the results.", "values": {"mean_charges_e": {"Na": 0.87, "Ce": 1.87, "Pu": 1.82, "S": -1.35}, "mean_basin_volumes_Å3": {"Na": 9.6, "Ce": 20.0, "Pu": 20.6, "S": 33.2}}, "structure": {"cell": {"a": 8.219, "c": 19.771}, "sites": [["Na", "3a", 0, 0, 0], ["Na", "9e", 0.5, 0, 0], ["Ce", "3b", 0, 0, 0.5], ["Pu", "9d", 0.5, 0, 0.5], ["S", "6c", 0, 0, 0.2429], ["S", "18h", 0.1652, 0.8348, 0.089]], "relaxed_in": "r²SCAN", "starting_structure": "a calculated one from the Alexandria database"}, "ground_state": {"method": "r²SCAN", "program": "our DFT code", "energy_above_hull_meV_per_atom": 0, "magnetic_order": "ferromagnetic", "kind_of_order_is_decided_in_this_method": false}, "notes_on_the_results": {"notes": ["The remaining notes are on the crystal's structure and ground state.", "The ground state's moments on plutonium are the spins alone, without the orbital moments that spin–orbit coupling brings. The real moments on plutonium, and their order, may be quite different, or they may vanish.", "The magnetic order is undecided, since the lowest states are too close to rank with confidence."]}, "run_times": {"this_property": ["Our DFT code, r²SCAN single point with Bader charges (16 atoms, 128 k-points, spin-polarised): 39 s on 16 vCPUs (AMD EPYC)."]}}